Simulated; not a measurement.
{"formula": "LaZn11", "space_group": "I4_1/amd", "property": "plasma frequency and Fermi velocity", "method": {"name": "r²SCAN", "program": "The DFT code and BoltzTraP2 26.3.1", "known_error": "In our tests on 28 metals, its plasma frequencies missed the measured ones by 13% in the median and were mostly too high, most of all in the magnets Fe and FeSn, at 1.7 and 2.6 times the measured."}, "notes": ["BoltzTraP2 interpolated the bands from 430 irreducible k-points. The sums over the Fermi surface are at 300 K, without spin–orbit coupling. The plasma frequency is Drude's, unscreened. All electrons are taken to have one mean free path λ, which isn't calculated. Correlations that make electrons heavier are left out."], "caution": "The crystal's structure or ground state is in some doubt; see the notes after the results.", "structure": {"origin_choice": 2, "cell": {"a": 10.544, "c": 6.796}, "sites": [["La", "4a", 0, 0.75, 0.125], ["Zn", "4b", 0, 0.25, 0.375], ["Zn", "8d", 0, 0, 0.5], ["Zn", "32i", 0.1227, 0.0439, 0.1801]], "relaxed_in": "r²SCAN", "starting_structure": "a calculated one from the Materials Project"}, "values": {"plasma_frequency_eV": 3.54, "rms_fermi_velocity_1e5_m_per_s": 5.36, "resistivity_times_mean_free_path_1e-16_ohm_m2": 23.8, "lowest_plasma_frequency_eV": 3.34, "highest_plasma_frequency_eV": 3.91, "resistivity_times_mean_free_path_along_best_axis_1e-16_ohm_m2": 21.1, "resistivity_times_mean_free_path_along_worst_axis_1e-16_ohm_m2": 25.5}, "ground_state": {"method": "r²SCAN", "program": "dft", "energy_above_hull_meV_per_atom": 0, "magnetic_order": "none"}, "notes_on_the_results": {"notes": ["The plasma frequency is 3.34 eV in the ab plane and 3.91 along c, with a root mean square of 3.54.", "The resistivity times λ is 25.5 × 10⁻¹⁶ Ω m² in the ab plane and 21.1 along c, with a harmonic mean of 23.8.", "The remaining notes are on the crystal's structure and ground state.", "Learned potentials relaxed some other structures of this formula and put them higher, and DFT didn't calculate them, so one may still be lower."]}, "run_times": {"this_property": ["r²SCAN single point with band energies, 7 runs (24 atoms, 160 k-points): from 16 s (bands at 36 k-points) to 69 s (bands at 430 k-points) on 16 vCPUs (AMD EPYC), summing to 4.6 min.", "BoltzTraP2, band interpolation and Boltzmann transport, 4 runs (24 atoms, 6 bands): from 5 s (36 irreducible k-points) to 7 s (195 irreducible k-points) on 4 vCPUs (AMD EPYC), summing to 25 s.", "Together these used 76 vCPU-minutes."]}}